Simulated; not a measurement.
{"formula": "MgPd3O6", "space_group": "Cmmm", "property": "lattice thermal conductivity", "of": {"temperature_K": 300}, "method": {"name": "the phonons' Boltzmann equation with three-phonon, four-phonon and isotope scattering, and wave-like tunnelling between branches, on forces from r²SCAN", "program": "The DFT code, phono3py 4.13 and FourPhonon 1.3, with our own scripts for the force constants", "known_error": "In our test of r²SCAN near 300 K on 44 crystals that are bonded in three dimensions, it lay typically 13% above single crystals' measured values and 50% above polycrystals', and one in ten was off by a factor of 2."}, "notes": ["The conductivity is a mean over directions, for the perfect lattice as it is at 0 K, whether or not that survives to this temperature.", "The force constants were fitted to the forces in 128 randomly displaced supercells, with Born charges found by perturbation theory with r²SCAN.", "The strongest bonds set the cubic forces' share, which says little of a loosely held atom.", "The carriers' medians are weighted by the heat that each mode carries, and that of the free path needn't be the product of the other two. These medians follow whichever modes still carry the heat, so more scattering can raise them.", "Branches are counted from the lowest at each wavevector.", "The phonons' mesh has 910 wavevectors, and a listed mode's share of the heat is that of all its equivalent wavevectors together. The modes nearest Γ also stand for the longer waves that the mesh misses, so their shares, and those of the lowest frequencies, depend on the mesh.", "Tunnelling between branches is in the conductivity, and is left out of the shares of the heat and of the medians.", "The grains' walls are taken to scatter every phonon. The values by axis within one grain include tunnelling.", "The crystal is taken as perfectly ordered, and any mixing of its elements on one kind of site, as in a solid solution, would usually lower the conductivity, and greatly if their masses differ widely.", "An element's sites are numbered in the order in which the structure lists them.", "Wavevectors q are in the reciprocal axes of the conventional cell. After ≡ comes the shortest equivalent one."], "caution": "The crystal's structure or ground state is in some doubt; see the notes after the results.", "structure": {"cell": {"a": 7.088, "b": 9.879, "c": 3.13}, "sites": [["Mg", "2a", 0, 0, 0], ["Pd", "2b", 0.5, 0, 0], ["Pd", "4f", 0.25, 0.25, 0.5], ["O", "4j", 0, 0.1496, 0.5], ["O", "8p", 0.2104, 0.3734, 0]], "relaxed_in": "r²SCAN", "starting_structure": "a calculated one from the Open Quantum Materials Database"}, "values": {"conductivity_W_per_m_K": 26, "conductivity_by_axis_W_per_m_K": {"a": 27, "b": 20, "c": 32}, "isotopically_pure_conductivity_W_per_m_K": 27, "conductivity_in_100_nm_grains_W_per_m_K": 13, "conductivity_by_axis_within_one_100_nm_grain_W_per_m_K": {"a": 12, "b": 10, "c": 17}, "frequency_below_which_heat_is_carried_in_100_nm_grains_cm-1": {"50%": 122, "90%": 330}, "percent_of_heat_by_the_lowest_three_branches_in_100_nm_grains": 57, "lattice_thermal_diffusivity_mm2_per_s": 9.6, "isochoric_heat_capacity_MJ_per_m3_K": 2.76, "heat_carriers": {"median_free_path_nm": 110, "median_speed_km_per_s": 3.6, "median_lifetime_ps": 25, "percent_of_heat_capacity_that_carries_half_the_heat": 0.96}, "frequency_below_which_heat_is_carried_cm-1": {"50%": 79, "90%": 235}, "percent_of_heat_by_frequency_cm-1": {"0 to 50": 27, "50 to 100": 32, "100 to 150": 19, "150 to 200": 7, "200 to 250": 4, "250 to 300": 3, "300 to 350": 1, "over 350": 5}, "percent_of_heat_by_branch": {"1": 21, "2": 31, "3": 25, "4": 4, "5": 2, "6": 2, "7 to 30": 15}, "modes_that_carry_the_most_heat": [{"branch": 1, "at": "q = (1/7, 0, 0)", "equivalent_wavevectors": 2, "frequency_cm-1": 22, "speed_km_per_s": 3.3, "lifetime_ps": 870, "percent_of_heat": 4.9}, {"branch": 2, "at": "q = (0, 0, 1/13)", "equivalent_wavevectors": 2, "frequency_cm-1": 26, "speed_km_per_s": 3.2, "lifetime_ps": 600, "percent_of_heat": 4.2}, {"branch": 3, "at": "q = (0, 0, 1/13)", "equivalent_wavevectors": 2, "frequency_cm-1": 54, "speed_km_per_s": 6.3, "lifetime_ps": 120, "percent_of_heat": 3.3}, {"branch": 3, "at": "q = (1/7, 0, 1/13)", "equivalent_wavevectors": 4, "frequency_cm-1": 68, "speed_km_per_s": 6.2, "lifetime_ps": 73, "percent_of_heat": 2.9}, {"branch": 3, "at": "q = (0, 1/5, 0)", "equivalent_wavevectors": 2, "frequency_cm-1": 49, "speed_km_per_s": 7.1, "lifetime_ps": 100, "percent_of_heat": 2.8}, {"branch": 2, "at": "q = (0, 1/5, 1/13)", "equivalent_wavevectors": 4, "frequency_cm-1": 40, "speed_km_per_s": 4.0, "lifetime_ps": 120, "percent_of_heat": 2.0}, {"branch": 2, "at": "q = (1/7, 1/5, 1/13)", "equivalent_wavevectors": 8, "frequency_cm-1": 47, "speed_km_per_s": 3.8, "lifetime_ps": 63, "percent_of_heat": 1.6}, {"branch": 2, "at": "q = (1/7, 1/5, 0)", "equivalent_wavevectors": 4, "frequency_cm-1": 37, "speed_km_per_s": 3.9, "lifetime_ps": 110, "percent_of_heat": 1.6}], "heat_capacity_weighted_anharmonic_linewidth_percent_of_frequency": 1.1, "cubic_forces_at_classical_thermal_displacements_percent_of_harmonic": 13, "four_phonon_percent_of_heat_carrying_phonons_scattering": 9, "tunnelling_percent_of_conductivity": 1}, "ground_state": {"method": "r²SCAN", "program": "dft", "energy_above_hull_meV_per_atom": 0, "magnetic_order": "none"}, "notes_on_the_results": {"notes": ["The conductivity would be 14% higher without four-phonon scattering, and unchanged in the relaxation-time approximation.", "Our own correction for the longest sound waves, which phono3py's mesh samples poorly, gives 14% of the conductivity.", "By the fitted force constants, the lowest optical mode at Γ is 154 cm⁻¹, moving the atoms mostly along c, with 84% of its kinetic energy on Pd (84% on Pd2) and 16% on O (16% on O2); and the lowest mode of the waves that double the cell, at the zone-boundary point q = (1, 0, 0) ≡ (0, 1, 0), is 57 cm⁻¹, moving the atoms mostly along c, with 74% of its kinetic energy on Pd (74% on Pd2) and 26% on O (21% on O2). A mode can be low because its atoms are heavy, so these shares needn't show which atom is held most loosely.", "A separate calculation of its harmonic spectrum, by frozen waves, found no imaginary mode at its own wavevectors.", "The remaining notes are on the crystal's structure and ground state.", "In r²SCAN, a gap as narrow as this crystal's is often half the real one, or less."]}, "run_times": {"this_property": ["Drawing of randomly displaced supercells: 2 s on 4 vCPUs (AMD EPYC).", "r²SCAN single point, 98 runs: from 5 s (50 atoms, 12 k-points) to 21 s (50 atoms, 36 k-points) on 16 vCPUs, summing to 17 min.", "r²SCAN single point, 34 runs: from 17 s (30 atoms, 18 k-points) to 27 s (30 atoms, 3×3×3 k-mesh) on 4 vCPUs (AMD EPYC), summing to 12 min.", "r²SCAN DFPT permittivity and Born charges with their ground state (10 atoms, 360 k-points, further k-points of its own for the field's response): 53 s on 16 vCPUs (AMD EPYC).", "phono3py and FourPhonon, phonon Boltzmann transport with three-phonon scattering and randomly sampled four-phonon processes, after a fit of force constants to given forces (10 atoms, 910 three-phonon q-points): 3.5 min on 16 vCPUs (AMD EPYC).", "Together these used 6.5 vCPU-hours."]}}